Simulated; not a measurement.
{"formula": "Hf4GeP7", "space_group": "Pm", "property": "relaxed structure and formation energy", "method": {"name": "r²SCAN", "program": "dft", "known_error": "On compounds other than oxides and halides in our tests, it missed measured formation enthalpies by 0.06 eV per atom and volumes by 1.6% on average. Its competing phases and elements may have used any of our builds. Put on one zero, their energies agreed within 0.13 meV per atom in nine of ten, but about one magnetic run in fifty ended in another state."}, "notes": ["A learned potential took the relaxation's first steps, and DFT finished it. No distortion of lower symmetry was looked for, except any that an order of spins or orbitals brings, so the crystal may be unstable against one.", "The values with spin–orbit coupling rest on a further run, with no atom moved. All the others leave it out.", "The hull is built from a list of measured and predicted phases of these elements, in the same method. Most of those were relaxed by a learned potential and then loosely by DFT, which in a few left the potential's cell as it was.", "In our tests the cohesive energies of 22 transition metals missed by 0.4 eV per atom on average, and a compound carries its elements' errors in proportion.", "The states at the Fermi level are averaged over about 0.1 eV.", "A label such as Hf1 counts that element's sites, in the structure's order.", "The formation energy is relative to hcp Hf, diamond Ge and black P (measured enthalpies usually start from red P or else from white P, which lies higher).", "Our list of phases has no other structure of this formula, so none was compared."], "structure": {"cell": {"a": 6.464, "b": 3.508, "c": 8.79, "beta": 90.3}, "sites": [["Hf", "1a", 0, 0, 0], ["Hf", "1a", 0.5001, 0, 0.1818], ["Hf", "1b", 0.0572, 0.5, 0.5142], ["Hf", "1b", 0.5561, 0.5, 0.6794], ["Ge", "1a", 0.901, 0, 0.3007], ["P", "1a", 0.3712, 0, 0.4903], ["P", "1a", 0.3924, 0, 0.8836], ["P", "1a", 0.8718, 0, 0.7], ["P", "1b", 0.1705, 0.5, 0.8045], ["P", "1b", 0.1768, 0.5, 0.1966], ["P", "1b", 0.6669, 0.5, 0.3837], ["P", "1b", 0.6811, 0.5, 0.9881]], "relaxed_in": "r²SCAN", "before_relaxation": {"source": "a guess, made by putting other elements into another crystal's structure, and relaxing or resizing it with learned potentials", "space_group": "Pm", "cell": {"a": 6.477, "b": 3.519, "c": 8.789, "beta": 90.6}, "sites": [["Hf", "1a", 0, 0, 0], ["Hf", "1a", 0.5002, 0, 0.1857], ["Hf", "1b", 0.0597, 0.5, 0.5167], ["Hf", "1b", 0.5566, 0.5, 0.6805], ["Ge", "1a", 0.9056, 0, 0.3007], ["P", "1a", 0.3675, 0, 0.4936], ["P", "1a", 0.3934, 0, 0.8872], ["P", "1a", 0.868, 0, 0.6995], ["P", "1b", 0.175, 0.5, 0.8072], ["P", "1b", 0.1801, 0.5, 0.1976], ["P", "1b", 0.6727, 0.5, 0.3861], ["P", "1b", 0.6828, 0.5, 0.9922]]}}, "values": {"formation_energy_eV_per_atom": -0.957, "energy_above_hull_meV_per_atom": 46, "cohesive_energy_eV_per_atom": 5.38, "band_gap_eV": 0.0, "states_at_fermi_level_per_eV_per_atom": 0.15, "unenhanced_sommerfeld_coefficient_mJ_per_K2_per_mol_of_atoms": 0.35, "density_g_per_cm3": 8.36, "volume_Å3_per_atom": 16.61, "magnetic_order": "none", "formation_energy_with_spin_orbit_eV_per_atom": -0.955, "band_gap_with_spin_orbit_eV": 0.0, "states_at_fermi_level_with_spin_orbit_per_eV_per_atom": 0.15, "dimensions_of_bonding": 3, "is_polar": true, "nearest_neighbours_Å": {"P–P": 2.37, "Ge–P": 2.43, "Hf–P": 2.65}, "neighbours": {"Hf1 and Hf2": "8 P at 2.70 to 2.84 Å and 1 Ge at 2.72 to 2.79 Å", "Hf3": "7 P at 2.65 to 2.90 Å and 2 Ge at 2.76 Å", "Hf4": "9 P at 2.69 to 2.83 Å", "Ge": "4 P (2 at 2.43 and 2 at 2.67 Å) and 4 Hf (1 at 2.72, 2 at 2.76 and 1 at 2.79 Å)", "P1 and P3": "5 Hf at 2.68 to 2.84 Å and 2 P at 2.76 Å", "P2 and P4": "4 P (2 at 2.37 and 2 at 2.72 to 2.76 Å) and 4 Hf at 2.65 to 2.74 Å", "P5": "2 Ge at 2.67 Å and 5 Hf (2 at 2.71, 2 at 2.73 and 1 at 2.90 Å)", "P6": "2 Ge at 2.43 Å (92° apart), 4 Hf (1 at 2.70, 2 at 2.71 and 1 at 2.77 Å) and 2 P at 2.76 Å", "P7": "5 Hf (4 at 2.71 and 1 at 2.83 Å) and 2 P at 2.72 Å"}, "shortest_distances_of_other_pairs_Å": {"Hf–Hf": 3.51, "Ge–Ge": 3.51}, "lowest_mixture_of_other_formulas": [{"formula": "HfP2", "space_group": "I4/mcm", "share_of_atoms": 0.75, "formation_energy_eV_per_atom": -1.018, "structure_is_from": "Alexandria"}, {"formula": "HfP", "space_group": "P6_3/mmc", "share_of_atoms": 0.167, "formation_energy_eV_per_atom": -1.437, "structure_is_from": "the Materials Project"}, {"formula": "Ge", "share_of_atoms": 0.083}], "energy_above_that_mixture_meV_per_atom": 46}, "notes_on_the_results": {"notes": ["Through its 7 to 9 P, each Hf shares faces with 2 to 4 Hf, edges with 6 to 8 Hf and 0 to 2 Ge, and corners with 4 to 8 Hf and 0 to 4 Ge. Through its 4 P, Ge shares edges with 5 Hf and 2 Ge, and corners with 8 Hf.", "The relaxed crystal is itself among the listed phases, one built by analogy with a form of Hf₄GeSb₇.", "No lower state came from starting with parallel spins."]}, "run_times": {"relaxation_and_ground_state": ["The learned potential PET-MAD, first guess at the structure, which DFT may not use (12 atoms): 10 s on 4 vCPUs (Intel Xeon).", "r²SCAN single point, 2 runs (12 atoms): 19 s (48 k-points, spin-polarised) and 23 s (168 k-points, light settings) on 4 vCPUs (AMD EPYC).", "r²SCAN single point, 3 runs (12 atoms): from 13 s to 16 s (both of those: 168 k-points, spin-polarised, light settings) on 16 vCPUs (AMD EPYC), summing to 44 s.", "r²SCAN relaxation, 2 runs (12 atoms): 21 s (192 k-points, 6 steps) and 34 s (420 k-points, 4 steps) on 16 vCPUs (AMD EPYC).", "r²SCAN single point with band energies (12 atoms, 216 k-points, bands at 310 k-points): 34 s on 16 vCPUs (AMD EPYC).", "r²SCAN single point with density of states (12 atoms, 96 k-points, 768-point k-mesh for the density of states): 17 s on 16 vCPUs (AMD EPYC).", "r²SCAN+SOC single point with density of states (12 atoms, 96 k-points, 768-point k-mesh for the density of states): 69 s on 16 vCPUs (AMD EPYC).", "Together these used 62 vCPU-minutes."]}}